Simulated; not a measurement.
{"formula": "Cr3B4", "space_group": "Immm", "property": "magnetic ordering temperature, exchange couplings and magnons", "method": {"name": "r²SCAN linear response, with a classical Monte Carlo", "program": "The DFT code and UppASD 6.0.2"}, "notes": ["The spins are turned slightly, with all the electrons free to relax, and the energy is mapped on E = −Σ J e·e over pairs of unit vectors, so a positive J favours parallel spins.", "The model leaves out anisotropy, which can hold a collinear order against a small gain.", "The Curie–Weiss temperature is much rougher than an ordering temperature, and can have the wrong sign where couplings compete.", "A coupling's neighbours are the number of such pairs that an atom of its first site has, on average.", "An element's sites are numbered as they come in the structure.", "The remaining notes are on the crystal's structure and ground state.", "r²SCAN puts the magnetic metals Cr, Fe and Co too low in energy beside many of their compounds, so one that has been made can seem unstable, most of all where that element is among its competing phases.", "r²SCAN can give a metal moments that are too large, or that the real one lacks, and can choose the wrong order."], "caution": "Some of these results are doubtful; see the notes after them.", "structure": {"cell": {"a": 2.913, "b": 3.066, "c": 12.849}, "sites": [["Cr", "2a", 0, 0, 0], ["Cr", "4j", 0.5, 0, 0.1853], ["B", "4i", 0, 0, 0.4337], ["B", "4j", 0.5, 0, 0.3592]], "relaxed_in": "r²SCAN", "starting_structure": "a measured one from the Crystallography Open Database"}, "values": {"neel_temperature_K": null, "mean_field_temperature_K": null, "curie_weiss_temperature_K": -239, "model_keeps_the_order": false, "magnon_bandwidth_meV": null, "mean_spins_with_what_they_induce_μB": {"Cr1": 1.37, "Cr2": 1.52}, "chief_couplings": [{"pair": "Cr2–Cr2", "distance_Å": 2.69, "neighbours": 2, "spins": "opposed", "J_meV": -13.4}, {"pair": "Cr2–Cr2", "distance_Å": 2.69, "neighbours": 2, "spins": "parallel", "J_meV": 4.7}, {"pair": "Cr2–Cr2", "distance_Å": 2.91, "neighbours": 2, "spins": "opposed", "J_meV": -27.0}, {"pair": "Cr2–Cr2", "distance_Å": 3.07, "neighbours": 2, "spins": "parallel", "J_meV": 13.5}, {"pair": "Cr2–Cr2", "distance_Å": 5.58, "neighbours": 1, "spins": "parallel", "J_meV": 17.8}, {"pair": "Cr2–Cr2", "distance_Å": 5.58, "neighbours": 1, "spins": "parallel", "J_meV": 9.6}, {"pair": "Cr1–Cr2", "distance_Å": 2.79, "neighbours": 2, "spins": "parallel", "J_meV": -38.5}, {"pair": "Cr1–Cr2", "distance_Å": 2.79, "neighbours": 2, "spins": "opposed", "J_meV": -2.5}, {"pair": "Cr1–Cr2", "distance_Å": 4.32, "neighbours": 4, "spins": "parallel", "J_meV": 10.6}, {"pair": "Cr1–Cr1", "distance_Å": 2.91, "neighbours": 2, "spins": "opposed", "J_meV": -14.7}, {"pair": "Cr1–Cr1", "distance_Å": 3.07, "neighbours": 2, "spins": "parallel", "J_meV": 30.4}]}, "ground_state": {"method": "r²SCAN", "program": "dft", "energy_above_hull_meV_per_atom": 11, "magnetic_order": "antiferromagnetic", "kind_of_order_is_decided_in_this_method": null}, "notes_on_the_results": {"notes": ["The state that began with all its spins parallel has moments of quite other sizes, and lies 28 meV per spin above this order in r²SCAN, which is far less than in the model. So its spins don't follow the model, and none of these values can be relied on.", "In this calculation it is a metal.", "All of one atom's couplings add up to: Cr1 +86.8, Cr2 +153 meV. In such a sum each counts as positive where it favours this order. The model fades them out between 12 and 24 Å, and each sum is of the faded ones, though the chief couplings are given whole. Couplings that aren't listed change these sums markedly. Pairs that the crystal's symmetry relates have different couplings in this order, which no Heisenberg model on a rigid lattice would give. One cause may be that the order strains the cell, so that the pairs' lengths differ from those listed by up to 0.02 Å. The couplings are therefore averaged, and then add up to: Cr1 +148, Cr2 +145 meV. In the model, parallel spins lie 103 meV per spin above this order, with the structure held.", "Cooled in UppASD, the model ends in a spiral or canted state, 2.4 meV per spin below this order. That gain is 3.2% of the cooled state's energy. In that state the Cr1–Cr2 pairs at 2.79 Å that are opposed in this order have a mean cosine of +1.00, and the Cr1–Cr2 pairs at 2.79 Å that are parallel in this order have a mean cosine of −1.00. That is for the averaged couplings. With those that were calculated, a small turn lowers this order's energy markedly, so a canted state or another order may lie lower.", "In a classical Monte Carlo (UppASD) the cooled state orders at 397 K, against 580 K in mean field. Since that state isn't the collinear order that was calculated, neither of its temperatures is given as a value. Couplings from small turns may not hold so far from the calculated order, so they suggest only that turning some spins would lower it.", "The response is on a k-mesh of 972 points, with a smearing of 0.1 eV.", "A metal's distant couplings converge slowly. In our test on 142 metals of up to 16 atoms, by the force theorem, a k-mesh 1.5 times as fine, with the couplings faded out by 36 Å, changed the mean-field temperature by a median 1%. It changed those stiffnesses and magnon speeds that we would give as values by a median 3%, and one in ten by over 14%, and it reversed the order's stability against small turns in 9 of the metals.", "The remaining notes are on the crystal's structure and ground state.", "Whether the kind of order is decided isn't given, since it didn't pass our checks.", "In its magnetic order, a distortion strains the crystal by up to 0.5%, which is averaged out in the structure that is given."]}, "run_times": {"this_property": ["r²SCAN single point (14 atoms, 144 k-points, spin-polarised, light settings): 28 s on 4 vCPUs (Intel Xeon).", "r²SCAN single point with exchange couplings (14 atoms, 972 k-points, spin-polarised): 21 min on 16 vCPUs (Intel Xeon).", "UppASD, classical Heisenberg Monte Carlo temperature scan with the model's ground state (6 spins and 9,028 couplings per cell, supercells of some thousands of spins): 7.3 min on 4 vCPUs (Intel Xeon).", "Together these used 6.1 vCPU-hours."]}}